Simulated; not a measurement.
{"formula": "La2CuGe3", "space_group": "Pmm2", "property": "orbital make-up of the electronic states", "method": {"name": "r²SCAN, with Löwdin's projections of the states", "program": "our DFT code", "known_error": "In our tests on 61 crystals, our DFT code and VASP agreed within 0.05 eV on a centre and 1 point on a share nine times in ten, but another choice of orbitals often changes a share by 10 to 60% of itself, and typically moves a centre by 0.1 eV, or by 0.3 for an early metal's d and 0.7 for a metal's p."}, "notes": ["Our DFT code projects the states on free atoms' orbitals, made orthogonal by Löwdin's method, and our own script averages over energy, so counts and shares are approximate.", "A shell's centre is the mean energy of the middle 80% of its filled states, over all its element's atoms, and its marks are the means around their 10% and 90% points. Its count includes its share of the bonds, so a formally empty shell has one too.", "Energies are from the Fermi level, and states are counted down to −12 eV, or −17 for La 5d, Ge 4s and Ge 4p. A shell may have gaps between its marks, so its centre is a mean and needn't be a level. Weight in a distant band can pull a mark far out, and the centre too.", "Densities of states are of both spins, and are converged to about 5%, except beside narrow peaks and in dips. Those at the Fermi level are averaged over about 0.1 eV, so beside a steep edge they take in its tail.", "The rest of the states lies in shells that aren't named, such as most elements' outer s, or in no orbital, as between the atoms. Most metals' empty p shells aren't projected on, so their neighbours' counts and shares take in part of that weight.", "The d shell of La is wide enough to take in part of the neighbours' states, so its weight in the filled states and at the Fermi level can be too high.", "The f shell of La is empty in the free atom, so its count is mixed in from other states, and its weight in the filled states and at the Fermi level depends much on the projection."], "caution": "The crystal's structure or ground state is in some doubt; see the notes after the results.", "structure": {"cell": {"a": 4.274, "b": 4.405, "c": 7.23}, "sites": [["La", "1a", 0, 0, 0], ["La", "1c", 0.5, 0, 0.4924], ["Cu", "1b", 0, 0.5, 0.6711], ["Ge", "1b", 0, 0.5, 0.3427], ["Ge", "1d", 0.5, 0.5, 0.1589], ["Ge", "1d", 0.5, 0.5, 0.814]], "relaxed_in": "r²SCAN", "starting_structure": "a calculated one from the Alexandria database"}, "values": {"filled_shells": {"La 5d": {"electrons_per_atom": 2.2, "centre_eV": -2.29, "lower_mark_eV": -7.7, "upper_mark_eV": -0.3}, "La 4f": {"electrons_per_atom": 0.2, "centre_eV": -1.87, "lower_mark_eV": -5.6, "upper_mark_eV": -0.2}, "Cu 3d": {"electrons_per_atom": 9.7, "centre_eV": -3.52, "lower_mark_eV": -4.2, "upper_mark_eV": -2.6}, "Ge 4s": {"electrons_per_atom": 1.3, "centre_eV": -8.99, "lower_mark_eV": -11.1, "upper_mark_eV": -4.5}, "Ge 4p": {"electrons_per_atom": 2.9, "centre_eV": -3.02, "lower_mark_eV": -6.8, "upper_mark_eV": -1.1}}, "states_at_the_fermi_level_per_eV_per_atom": 0.46, "mean_states_per_eV_per_atom_in_ranges_from_the_fermi_level": {"−1.5 to 0 eV": 0.46, "−0.3 to 0 eV": 0.42, "0 to 0.3 eV": 0.48, "0 to 1.5 eV": 0.54}, "shares_at_the_fermi_level_percent": {"La 5d": 57, "Ge 4p": 21, "La 4f": 6, "Ge 4s": 5, "Cu 3d": 3, "the rest": 8}, "states_at_the_fermi_level_per_eV_per_atom_of_its_element": {"La 5d": 0.78, "La 4f": 0.085, "Cu 3d": 0.087, "Ge 4s": 0.045, "Ge 4p": 0.19}}, "ground_state": {"method": "r²SCAN", "program": "our DFT code", "energy_above_hull_meV_per_atom": 35, "magnetic_order": "ferromagnetic", "kind_of_order_is_decided_in_this_method": false}, "notes_on_the_results": {"notes": ["Within 1.5 eV of the Fermi level the density of states, per eV and atom and averaged over about 0.1 eV, is highest (0.86) at the upper end of that range. Within 1.5 eV of the Fermi level it is lowest (0.24) at −0.65 eV.", "The remaining notes are on the crystal's structure and ground state.", "The crystal lies 35 meV per atom above another structure of this formula, one from Alexandria in space group Fmmm.", "The magnetic order is undecided, since a rougher run with opposed spins, which are slight within the atomic spheres, ended near or below parallel spins and wasn't followed up. DFT often gives a metal weak moments that the real one lacks, so this one's may not be real."]}, "run_times": {"this_property": ["Our DFT code, r²SCAN single point with density of states (6 atoms, 320 k-points, 2,025-point k-mesh for the density of states, spin-polarised): 91 s on 16 vCPUs (Intel Xeon)."]}}